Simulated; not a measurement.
{"formula": "Ti6MnAl3", "space_group": "P2_1/m", "property": "magnetic ground state among collinear orders", "method": {"name": "r²SCAN", "program": "dft", "known_error": "On metals of V to Ni other than oxides and halides in our tests, it told rightly whether a magnet has a net moment or is an antiferromagnet in 82 of 96, made strong magnets' net moments 14% too large on average, and gave moments to 13 of 22 that have no magnetic order. Its competing phases and elements may have used any of our builds. Put on one zero, their energies agreed within 0.13 meV per atom in nine of ten, but about one magnetic run in fifty ended in another state."}, "notes": ["The moments are spins alone, and a site's is that within a sphere whose radius is about 0.4 of its atom's shortest bond.", "A label such as Ti1 counts that element's sites, in the structure's order.", "Plain r²SCAN's moments in the antiferromagnetic metals that we tested were about right where the measured ones are large, but 1 to 2 μB too high where those are about 2 μB or less. Plain r²SCAN also gives moments, small or large, to many metals that have no magnetic order."], "caution": "Some of these results are doubtful; see the notes after them.", "structure": {"cell": {"a": 7.683, "b": 4.607, "c": 10.143, "beta": 114.66}, "sites": [["Ti", "2e", 0.0422, 0.25, 0.4333], ["Ti", "2e", 0.2507, 0.25, 0.0366], ["Ti", "2e", 0.3469, 0.25, 0.3449], ["Ti", "2e", 0.4326, 0.25, 0.6375], ["Ti", "2e", 0.6388, 0.25, 0.2271], ["Ti", "2e", 0.8387, 0.25, 0.8335], ["Mn", "2e", 0.5361, 0.25, 0.9323], ["Al", "2e", 0.1333, 0.25, 0.7368], ["Al", "2e", 0.7357, 0.25, 0.5324], ["Al", "2e", 0.9367, 0.25, 0.1327]], "relaxed_in": "r²SCAN", "starting_structure": "a calculated one from the Alexandria database"}, "values": {"magnetic_order": "antiferromagnetic", "kind_of_order_is_decided_in_this_method": true, "net_moment_μB_per_formula_unit": 0.0, "site_moments_μB": {"Ti1": [0.59, -0.59], "Ti2": [0.64, -0.64], "Ti3": [0.86, -0.86], "Ti4": [0.29, -0.29], "Ti5": [0.73, -0.73], "Ti6": [0.32, -0.32], "Mn": [3.56, -3.56]}, "list_of_orders": [{"order": "the ground state's order (spins opposed in none of the Mn–Mn pairs at 2.82 Å, half at 7.09 Å and all at 8.88 Å)", "energy_meV_per_magnetic_atom": -13.9}, {"order": "parallel spins on Mn with Ti2 and Ti5 opposed", "energy_meV_per_magnetic_atom": 0}, {"order": "spins opposed in none of the Mn–Mn pairs at 2.82 Å, none at 7.09 Å and all at 8.88 Å", "energy_meV_per_magnetic_atom": 23}, {"order": "spins opposed in half of the Mn–Mn pairs at 2.82 Å, half at 7.09 Å and half at 8.88 Å", "energy_meV_per_magnetic_atom": 261}, {"order": "spins opposed in all of the Mn–Mn pairs at 2.82 Å, all at 7.09 Å and all at 8.88 Å", "energy_meV_per_magnetic_atom": 365}]}, "ground_state": {"method": "r²SCAN", "program": "dft", "energy_above_hull_meV_per_atom": 62}, "notes_on_the_results": {"notes": ["By their coarse meshes of k-points, the list's energies can be several meV off.", "Spins are parallel out to 4.61 Å, and opposed in all of the Mn–Mn pairs at 7.06 Å and in none at 7.11 Å. The spins form alternating (101) layers, 4.7 Å apart.", "This is the lowest state found from 90 collinear starts. The list's distances and energies, per Mn, are from rougher runs with fewer k-points, on one structure close to the final one. With the two compared states relaxed and with the full k-points, this state lies 26 meV per Mn below the state whose large Mn spins are parallel. The list leaves out further states, from +373 up."]}}